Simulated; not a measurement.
{"molecule": "Ru(PMe3)", "what": "The cross section and rate for the ionisation of (trimethylphosphine)ruthenium by electrons, with its polarisability, in the gas", "formula": "C3H9PRu", "ligands": {"PMe3": "trimethylphosphine"}, "about": "Each species is calculated as one molecule in vacuum, in its lowest form found. Molecules are chosen to fill series, and some have never been made.", "series": ["The ions of M(PMe3), in the gas", "The ions of RuL (L neutral), in the gas", "The ions of Ru(CO)ₙ(PMe3), in the gas"], "method": {"structure": "The lowest form found of the neutral, a triplet, from starts that the learned potential OrbMol-v2 proposed. It was relaxed in ωB97X-D3(BJ), in PySCF.", "cross_section": "The binary-encounter-Bethe (BEB) model of Kim and Rudd (Phys. Rev. A 50, 3954), a formula with no fitted constant, on the binding and kinetic energies of Hartree–Fock orbitals from PySCF 2.15.1. Those are in def2-TZVP. The level with the largest share (58%) of the orbital that ωB97X-D3(BJ)'s ion lacks is moved to ωB97M-V's vertical ionisation energy, as is any that lies above that, and the others keep Hartree–Fock's energies, which are often too deep. The rates depend strongly on those levels, so they're rougher than the peak. It's the total over all the ions that a collision gives, but leaves out excitation followed by autoionisation. Orbitals of like energies are listed together. Atoms beyond Ne have that basis uncontracted, and SBKJC core potentials, after Huo and Kim (Chem. Phys. Lett. 319, 576). Ionisation from those cores is left out.", "on_G₀W₀'s_levels": "The same sum, on ωB97X-D3(BJ)'s orbitals in that basis, with their binding energies from PySCF's G₀W₀ (density-fitted, by analytic continuation), and with no level moved. Each estimates a band of the photoelectron spectrum, without spin–orbit coupling, though beyond about 20 eV a real band often breaks up into satellites. Levels that DFT puts deeper than 40 eV only keep DFT's energies, and are marked so. A level's make-up is Löwdin's, in the free atoms' orbitals. Each spin has levels of its own, which only roughly stand for the ion's multiplets.", "dipole_and_polarisability": "ωB97M-V without its VV10 term, in PySCF, with all electrons in x2c-TZVPPall and diffuse functions. The polarisability is the electronic part alone, from the dipole in small static fields."}, "checks_against_measurements": ["On 1 measured peak cross section of a transition metal's compound, BEB on Hartree–Fock's levels is off by 0.30 Å² (2.0%), but that is too few to judge. BEB on G₀W₀'s levels is off by 9.7%.", "The rates, and the cross sections away from the peak, aren't checked.", "On 23 measured first photoelectron bands of transition metals' compounds (mostly closed shells), G₀W₀ is off by a mean of 0.25 eV (2.6%) and at most 0.7 eV, which passes the limit of 5% that was set beforehand. Their deeper levels aren't checked.", "On 16 measured polarisabilities (of hydrides, halides, three metallocenes and OsO4), ωB97M-V is off by a mean of 0.31 Å³ (3.6%), which passes the limit of 6% that was set beforehand, as do its trends. It had no case like this one, so this counts as unchecked."], "doubts": ["Some of these results are doubtful; see the notes after them."], "vertical_ionisation_energy_eV": {"ωB97M-V": 5.86, "PBE0-D3(BJ)": 5.63, "r²SCAN-D4": 5.64, "B2GP-PLYP-D3(BJ)": 5.77, "CCSD(T)": 5.92}, "Hartree–Fock_orbitals_[binding_eV,kinetic_eV,electrons]": [[4.4, 7.7, 1, "moved to the ionisation energy"], [8.6, 36.2, 1], [9.4, 61.6, 2], [11.1, 63.1, 2], [11.5, 28.6, 1], [12.4, 67.5, 2], [13.2, 29.4, 2], [13.4, 33.6, 2], [13.4, 49.2, 1], [15.1, 27.5, 2], [15.5, 26.4, 4], [16.4, 24.1, 4], [16.9, 22.8, 2], [20.3, 22.8, 2], [26.0, 33.5, 4], [28.5, 24.8, 2], [55.6, 60.5, 2], [56.8, 59.4, 1], [61.9, 59.6, 3], [83.9, 37.3, 1], [88.6, 36.9, 1], [305.8, 435.9, 6]], "BEB_cross_section_Å²": {"8 eV": 1.07, "10 eV": 2.02, "12 eV": 3.02, "15 eV": 4.78, "20 eV": 8.4, "30 eV": 13.5, "50 eV": 17.2, "70 eV": 17.8, "100 eV": 17.1, "200 eV": 13.4, "500 eV": 7.79, "1000 eV": 4.72}, "its_peak": {"eV": 68, "Å²": 17.8}, "BEB_rate_coefficient_for_Maxwellian_electrons_m³_per_s": {"kT = 2 eV": {"with_the_methods'_highest_and_lowest_ionisation_energies": [2.4e-15, 2.9e-15]}, "kT = 3 eV": {"with_the_methods'_highest_and_lowest_ionisation_energies": [9.9e-15, 1.1e-14]}, "kT = 5 eV": {"with_the_methods'_highest_and_lowest_ionisation_energies": [3.9e-14, 4.2e-14]}, "kT = 10 eV": {"with_the_methods'_highest_and_lowest_ionisation_energies": [1.6e-13]}}, "on_G₀W₀'s_levels": {"G₀W₀_levels_[binding_eV,kinetic_eV,electrons,make-up]": [[5.3, 34.7, 1, "46% Ru 4d, 40% Ru 5s"], [6.4, 37.4, 1, "44% Ru 4d, 31% Ru 5s"], [6.7, 59.3, 2, "91% Ru 4d"], [7.7, 61.4, 2, "92% Ru 4d"], [8.4, 66.8, 2, "99% Ru 4d"], [9.9, 34.5, 1, "40% P 3p, 28% Ru 4d"], [10.3, 38.6, 1, "38% Ru 4d, 34% P 3p"], [11.7, 29.8, 4, "57% C 2p, 20% P 3p"], [13.5, 28.1, 2, "58% C 2p, 40% H 1s"], [13.9, 26.7, 4, "59% C 2p, 36% H 1s"], [14.7, 24.2, 4, "58% C 2p, 30% H 1s"], [15.1, 22.8, 2, "56% C 2p, 30% H 1s"], [17.5, 23.3, 2, "38% C 2p, 28% P 3s"], [22.2, 34.4, 4, "52% C 2s, 36% H 1s"], [24.0, 24.6, 2, "41% C 2s, 24% H 1s"], [49.9, 60.2, 3, "100% Ru 4p", "DFT's"], [51.0, 59.6, 1, "99% Ru 4p", "DFT's"], [52.2, 60.2, 2, "100% Ru 4p", "DFT's"], [73.5, 37.4, 1, "98% Ru 4s", "DFT's"], [75.2, 37.3, 1, "98% Ru 4s", "DFT's"], [279.2, 435.5, 6, "99% C 1s", "DFT's"]], "BEB_cross_section_Å²": {"8 eV": 1.38, "10 eV": 3.09, "12 eV": 4.88, "15 eV": 7.82, "20 eV": 12.9, "30 eV": 19.2, "50 eV": 23.4, "70 eV": 23.8, "100 eV": 22.5, "200 eV": 17.3, "500 eV": 9.93, "1000 eV": 5.97}, "its_peak": {"eV": 64, "Å²": 23.8}, "BEB_rate_coefficient_for_Maxwellian_electrons_m³_per_s": {"kT = 2 eV": 3.7e-15, "kT = 3 eV": 1.5e-14, "kT = 5 eV": 6e-14, "kT = 10 eV": 2.2e-13}, "agreement": "Its first level, at 5.27 eV, is 10% below ωB97M-V's vertical ionisation energy. Its peak is 34% above that on Hartree–Fock's levels, and its rate at kT = 3 eV is 53% above theirs."}, "in_ωB97M-V": {"dipole_moment_D": 0.97, "mean_polarisability_Å³": 19.3}, "atoms_in_ωB97X-D3(BJ)_Å": "Ru 0.000 0.000 0.000; C -1.963 2.577 -1.065; P -0.955 1.136 -1.572; C -2.142 0.243 -2.643; C 0.134 1.901 -2.828; H -2.405 3.086 -1.937; H -2.767 2.241 -0.394; H -1.330 3.286 -0.511; H -2.571 0.909 -3.410; H -1.628 -0.595 -3.134; H -2.952 -0.169 -2.023; H 0.835 2.587 -2.332; H 0.722 1.116 -3.326; H -0.448 2.455 -3.582", "notes_on_the_results": {"doubts": ["Hartree–Fock's electronic state is only partly like DFT's, so the sum on its levels is rougher than usual.", "G₀W₀'s first level is over 10% from ωB97M-V's vertical ionisation energy, so the rates, which depend strongly on the threshold, are rougher than usual.", "In the reference determinant of B2GP-PLYP-D3(BJ), Ru(PMe3) is a mixture of spins (⟨S²⟩ is 2.30, against 2.00 for a pure triplet), which makes B2GP-PLYP-D3(BJ) less sure."]}, "run_times": ["ωB97X-D3(BJ) relaxations of a neutral species, with its vibrations, and its single points in four functionals and with spin–orbit coupling, and its ions at that structure, its Hartree–Fock orbitals and its dipole in small fields, in PySCF (14 atoms): 1,952 s on 8 vCPUs (AMD EPYC).", "ωB97X-D3(BJ) single points of a neutral and its cation, with the neutral's Hartree–Fock orbitals and G0W0 levels, in PySCF (14 atoms): 306 s on 4 vCPUs (Intel Xeon)."]}